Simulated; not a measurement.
{"material": "amorphous SiO₂/largely crystalline HfO₂ with an oxide layer of 75% Sc and 25% Bi", "family": "dipole layers between amorphous silica and largely crystalline hafnia", "design": {"dopant": "Bi", "codopant": "Sc", "share": 75}, "added_cations_1e14_per_cm2": {"Bi": 1.81, "Sc": 5.44}, "method": "Learned potentials made this structure. NEP89 quenched the two films, and PET-MAD relaxed them, and then, with every mass set to 25 u, melted the middle of the stack at 5000 K, held it at 3200 K for 4.5 ps, cooled it to 1400 K in 9 ps and then to 100 K, and relaxed it. r²SCAN at 500 eV (PAW, Γ point, dipole correction) then relaxed it for up to 12 steps, towards 0.12 eV/Å. Atoms tagged 0 stayed where the potentials put them, and those tagged 2 moved as one body. The undoped stacks' and crystalline oxides' values were calculated beforehand in the DFT code, with the same PAW files. A threshold shift is the vacuum step of a blank, which is the same stack with a layer of HfO₂, less this stack's.", "check_against_measurements": "This method missed its check: for six elements, differences between mean shifts were 0.32 V off, where 0.25 was allowed and predicting no change gives 0.44. That supports a large change's direction, and not its size. The other quantities are unchecked. No measured shift was compared for Bi. Measured with Sc alone, in other stacks: −0.05 V for a whole film of its oxide, with fixed charge taken out (Adachi et al., ECS Transactions 11(4), 157, 2007).", "limits": "There is no silicon channel, gate metal or fixed charge, and the layer was put at the interface by hand. The potentials have no explicit long-range electrostatics. PET-MAD's energies favour large dipoles more than r²SCAN's do, so it probably exaggerates differences between layers. The slab's free faces can set its gap. The melt's height is fixed by an assumed volume for each oxide, which the added thickness mostly repeats.", "note": "This is one small glass. Its step scatters from glass to glass by 0.6 to 1.2 V, depending on the layer, so only the mean of many is a prediction. A state's shares are as the DFT code divides it among the atoms, and another division would give other shares.", "zero_of_the_shifts": "The blank only adds HfO₂ to HfO₂, which should shift nothing, yet its vacuum step lies 0.26 ± 0.05 V from that of the stack with no layer, for an unknown cause. So the zero of these shifts is unsure by about that much, and those from the blank were mostly more negative than the measured ones.", "threshold_shift_of_all_cells_V": {"mean": -0.292, "standard_error": 0.066, "cells": 126, "mean_from_the_stack_with_no_layer": -0.022}, "r2SCAN": {"vacuum_step_hafnia_less_silica_eV": -0.864, "slab_gap_eV": 3.748, "highest_filled_state_shares": {"Si": 0.01, "O": 0.92, "Hf": 0.02, "Sc": 0.02, "Bi": 0.04}, "lowest_empty_state_shares": {"Si": 0.01, "O": 0.33, "Hf": 0.04, "Sc": 0.42, "Bi": 0.19}, "threshold_shift_V": -0.541, "largest_force_left_eV_per_angstrom": 0.099, "dopants": {"Bi": {"effective_coordination_number": 3.98, "oxygen_bond_angstrom": 2.213, "share_of_its_oxygens_on_Si": 0.44, "share_of_its_oxygens_on_Hf": 0.67}, "Sc": {"effective_coordination_number": 4.78, "oxygen_bond_angstrom": 2.083, "share_of_its_oxygens_on_Si": 0.43, "share_of_its_oxygens_on_Hf": 0.67}}, "Si_O_Si_bridges": 41, "oxygens_on_one_Si": 14, "O_O_bonds": 0}, "structure_from_the_learned_potentials": {"cell_angstrom": [10.5, 10.5, 28.0], "elements": "Si O Si O O Si Si O Si O O O O Si O Si O O O O Si O Si O O Si Si Si O O O O Si O O Si O O O Si O O O Si O Si O O O O O O O Si Si O O O O O O O Si Si Si O Si O O Si O O O Hf O O O Hf Hf O Hf O O O O O O O O O O Hf O O O Hf O O O Hf O O O O O Hf O O O Hf O Hf O Hf Hf O Hf O O O O O Hf Hf O Hf Hf O O O Hf O Hf Hf O O Hf O O O Hf O Hf Hf O O Sc Sc O Sc O O Sc O Sc Sc O Bi O O O Bi O O", "tags": "00001100011011111111101000011110101011010100110101001100111000000000110012211121221212212221111111212211222122122122121112221111221221122122211111111111111111111111", "positions_angstrom": [[4.75, 7.036, 8.362], [2.42, 5.132, 5.616], [0.911, 1.338, 5.881], [9.968, 1.146, 5.112], [7.193, 2.544, 13.583], [7.644, 6.017, 8.85], [4.015, 5.354, 5.994], [6.361, 6.863, 8.572], [9.177, 10.267, 5.545], [0.058, 8.537, 9.704], [5.546, 3.209, 11.568], [8.077, 5.046, 7.715], [1.954, 4.483, 12.733], [4.698, 1.866, 11.129], [2.052, 6.733, 11.222], [9.136, 8.026, 10.178], [2.221, 3.981, 10.212], [7.7, 8.692, 13.282], [4.729, 1.389, 9.543], [2.348, 8.454, 9.166], [1.274, 4.656, 9.099], [4.184, 5.686, 7.603], [3.012, 7.924, 10.567], [8.884, 2.545, 7.827], [4.571, 6.675, 5.206], [6.017, 2.934, 5.969], [1.333, 4.062, 6.21], [5.999, 3.634, 13.117], [5.137, 10.244, 14.535], [0.575, 2.463, 11.883], [3.409, 8.901, 11.759], [9.097, 10.41, 7.185], [9.211, 5.204, 10.923], [2.568, 8.235, 5.225], [3.174, 2.152, 11.782], [8.727, 3.839, 6.854], [8.283, 0.971, 11.831], [7.146, 0.934, 9.364], [7.56, 3.459, 5.764], [2.346, 6.088, 12.686], [10.188, 4.301, 6.216], [6.523, 5.174, 13.133], [1.618, 2.688, 5.375], [0.97, 7.788, 8.578], [1.209, 6.195, 8.633], [8.292, 0.367, 10.344], [4.386, 8.223, 7.302], [9.165, 4.578, 12.394], [6.209, 0.022, 7.221], [9.692, 0.77, 9.622], [0.701, 8.116, 7.043], [10.209, 9.089, 5.025], [10.277, 4.592, 9.865], [1.938, 3.242, 11.64], [6.171, 10.5, 5.591], [0.667, 1.459, 7.481], [8.772, 7.164, 8.874], [4.627, 7.384, 17.972], [4.317, 7.176, 9.902], [5.818, 1.536, 5.13], [7.659, 10.104, 5.015], [1.819, 3.884, 7.731], [4.148, 8.184, 5.679], [5.887, 1.155, 8.331], [1.2, 8.951, 5.739], [4.926, 4.071, 5.576], [9.696, 1.158, 8.071], [5.078, 9.391, 5.09], [7.724, 5.175, 10.241], [8.454, 5.594, 16.22], [1.77, 10.483, 5.751], [5.759, 2.565, 7.54], [1.798, 7.488, 19.244], [4.472, 2.308, 22.561], [0.472, 9.312, 20.972], [4.645, 4.901, 17.688], [1.652, 9.789, 17.004], [6.066, 5.922, 18.729], [7.138, 7.558, 21.458], [3.119, 1.82, 15.771], [4.475, 5.807, 22.56], [3.329, 0.559, 22.982], [6.151, 2.57, 16.584], [5.771, 7.557, 22.93], [0.858, 1.937, 17.278], [0.474, 5.81, 20.972], [5.723, 9.311, 20.974], [6.792, 4.051, 19.311], [0.52, 4.058, 22.927], [8.248, 2.308, 21.169], [8.251, 5.808, 21.167], [0.053, 5.808, 18.9], [4.211, 2.404, 18.216], [4.442, 10.291, 17.53], [1.969, 10.409, 14.293], [4.306, 3.405, 16.208], [9.858, 5.384, 17.003], [1.812, 0.484, 19.363], [8.579, 4.058, 22.98], [6.232, 2.255, 18.638], [5.72, 2.309, 20.974], [3.331, 7.559, 22.982], [3.626, 8.16, 15.255], [10.15, 9.374, 15.362], [0.469, 2.307, 20.969], [9.724, 2.307, 22.557], [3.328, 4.059, 22.985], [9.81, 4.04, 19.285], [5.77, 4.057, 22.93], [9.727, 9.307, 22.56], [6.322, 7.738, 15.208], [9.724, 5.807, 22.557], [0.522, 0.559, 22.929], [7.985, 2.309, 15.694], [1.887, 4.059, 21.456], [3.001, 9.309, 21.17], [5.136, 8.746, 16.522], [5.723, 5.808, 20.973], [7.066, 7.587, 19.412], [9.679, 0.045, 18.839], [8.427, 2.187, 17.66], [8.581, 0.56, 22.984], [4.474, 9.309, 22.559], [7.137, 0.558, 21.459], [1.831, 4.903, 18.764], [0.784, 9.213, 18.768], [8.182, 8.859, 15.253], [2.829, 4.824, 16.033], [2.998, 2.309, 21.171], [3.002, 5.807, 21.17], [2.904, 0.951, 17.704], [5.771, 0.56, 22.931], [1.887, 0.558, 21.455], [2.961, 6.153, 17.71], [8.813, 6.748, 15.061], [8.249, 9.309, 21.176], [1.889, 7.558, 21.456], [9.853, 2.091, 14.665], [8.58, 7.556, 22.984], [0.522, 7.56, 22.928], [7.137, 4.058, 21.456], [9.692, 7.899, 18.672], [8.057, 9.267, 18.85], [10.115, 2.137, 18.794], [8.167, 4.28, 15.366], [7.232, 9.202, 17.074], [9.342, 2.527, 12.775], [7.934, 6.481, 13.247], [8.147, 9.243, 10.493], [3.671, 0.898, 13.921], [7.02, 0.531, 19.344], [4.802, 3.281, 14.195], [0.61, 0.713, 15.524], [1.424, 6.899, 16.566], [1.613, 8.5, 15.195], [6.824, 0.262, 13.264], [5.173, 0.718, 12.165], [4.835, 8.039, 13.376], [7.33, 6.014, 17.249], [7.784, 0.364, 15.018], [1.37, 6.806, 13.818], [0.9, 5.176, 15.28], [3.87, 6.176, 13.127], [9.231, 6.868, 11.381]]}, "structure_after_r2SCAN": {"cell_angstrom": [10.5, 10.5, 28.0], "elements": "Si O Si O O Si Si O Si O O O O Si O Si O O O O Si O Si O O Si Si Si O O O O Si O O Si O O O Si O O O Si O Si O O O O O O O Si Si O O O O O O O Si Si Si O Si O O Si O O O Hf O O O Hf Hf O Hf O O O O O O O O O O Hf O O O Hf O O O Hf O O O O O Hf O O O Hf O Hf O Hf Hf O Hf O O O O O Hf Hf O Hf Hf O O O Hf O Hf Hf O O Hf O O O Hf O Hf Hf O O Sc Sc O Sc O O Sc O Sc Sc O Bi O O O Bi O O", "tags": "00001100011011111111101000011110101011010100110101001100111000000000110012211121221212212221111111212211222122122122121112221111221221122122211111111111111111111111", "positions_angstrom": [[4.75, 7.036, 8.362], [2.42, 5.132, 5.616], [0.911, 1.338, 5.881], [9.968, 1.146, 5.112], [7.361, 2.344, 13.599], [7.645, 6.01, 8.857], [4.015, 5.354, 5.994], [6.361, 6.863, 8.572], [9.177, 10.267, 5.545], [0.071, 8.493, 9.739], [5.721, 2.994, 11.544], [8.077, 5.046, 7.715], [2.114, 4.37, 12.646], [4.806, 1.708, 11.106], [2.027, 6.669, 11.117], [9.144, 7.98, 10.212], [2.284, 3.955, 10.148], [8.028, 8.74, 13.2], [4.733, 1.278, 9.515], [2.345, 8.482, 9.14], [1.29, 4.663, 9.09], [4.184, 5.686, 7.603], [2.973, 7.894, 10.521], [8.884, 2.545, 7.827], [4.571, 6.675, 5.206], [6.017, 2.934, 5.969], [1.333, 4.062, 6.21], [6.126, 3.36, 13.114], [5.449, 10.012, 14.463], [0.704, 2.364, 11.755], [3.369, 8.833, 11.75], [9.097, 10.41, 7.185], [9.22, 5.174, 10.92], [2.568, 8.235, 5.225], [3.297, 2.062, 11.7], [8.727, 3.839, 6.854], [8.384, 0.932, 11.778], [7.171, 0.947, 9.349], [7.56, 3.459, 5.764], [2.482, 5.973, 12.518], [10.188, 4.301, 6.216], [6.544, 4.901, 13.21], [1.618, 2.688, 5.375], [0.97, 7.788, 8.578], [1.246, 6.199, 8.594], [8.322, 0.332, 10.299], [4.386, 8.223, 7.302], [9.23, 4.441, 12.33], [6.209, 0.022, 7.221], [9.729, 0.732, 9.601], [0.701, 8.116, 7.043], [10.209, 9.089, 5.025], [10.302, 4.602, 9.839], [2.066, 3.141, 11.541], [6.171, 10.5, 5.591], [0.667, 1.459, 7.481], [8.779, 7.146, 8.887], [5.022, 7.047, 17.651], [4.31, 7.187, 9.893], [5.818, 1.536, 5.13], [7.659, 10.104, 5.015], [1.819, 3.884, 7.731], [4.148, 8.184, 5.679], [5.887, 1.155, 8.331], [1.2, 8.951, 5.739], [4.926, 4.071, 5.576], [9.696, 1.158, 8.071], [5.078, 9.391, 5.09], [7.728, 5.156, 10.236], [8.81, 5.389, 16.084], [1.77, 10.483, 5.751], [5.759, 2.565, 7.54], [2.222, 7.189, 19.099], [4.878, 1.952, 22.406], [0.877, 8.956, 20.817], [4.839, 4.55, 17.784], [1.996, 9.491, 16.866], [6.385, 5.58, 18.586], [7.544, 7.202, 21.303], [3.325, 1.564, 15.767], [4.88, 5.451, 22.405], [3.734, 0.203, 22.828], [6.477, 2.502, 16.476], [6.177, 7.2, 22.775], [1.132, 1.64, 17.235], [0.88, 5.454, 20.817], [6.128, 8.955, 20.819], [7.161, 3.732, 19.171], [0.925, 3.702, 22.772], [8.654, 1.952, 21.014], [8.656, 5.452, 21.012], [0.324, 5.439, 18.802], [4.601, 1.994, 18.105], [4.801, 9.884, 17.306], [2.307, 10.243, 14.188], [4.55, 3.123, 16.233], [10.187, 5.133, 16.888], [2.209, 0.084, 19.23], [8.984, 3.702, 22.825], [6.631, 1.941, 18.508], [6.125, 1.953, 20.819], [3.736, 7.203, 22.827], [3.959, 7.937, 14.954], [10.517, 9.265, 15.214], [0.874, 1.951, 20.814], [10.129, 1.951, 22.402], [3.733, 3.703, 22.83], [10.069, 3.695, 19.18], [6.175, 3.701, 22.775], [10.132, 8.951, 22.406], [6.672, 7.352, 14.796], [10.129, 5.451, 22.402], [0.928, 0.203, 22.774], [8.296, 2.158, 15.601], [2.293, 3.702, 21.301], [3.406, 8.953, 21.015], [5.517, 8.414, 16.217], [6.128, 5.452, 20.818], [7.423, 7.225, 19.256], [10.014, -0.315, 18.681], [8.698, 1.885, 17.569], [8.986, 0.204, 22.83], [4.88, 8.952, 22.404], [7.543, 0.202, 21.304], [2.093, 4.6, 18.56], [1.125, 8.868, 18.619], [8.618, 8.758, 15.077], [3.223, 4.642, 15.88], [3.403, 1.953, 21.016], [3.407, 5.451, 21.015], [3.286, 0.545, 17.587], [6.176, 0.204, 22.776], [2.292, 0.202, 21.3], [3.267, 5.922, 17.611], [9.156, 6.617, 15.019], [8.655, 8.953, 21.021], [2.294, 7.202, 21.301], [10.14, 1.906, 14.556], [8.986, 7.2, 22.829], [0.927, 7.204, 22.773], [7.542, 3.702, 21.301], [10.04, 7.548, 18.567], [8.375, 8.905, 18.675], [10.395, 1.787, 18.716], [8.574, 4.119, 15.142], [7.579, 8.79, 16.864], [9.509, 2.444, 12.699], [7.82, 6.327, 13.448], [8.142, 9.214, 10.446], [3.985, 0.747, 13.892], [7.385, 0.172, 19.181], [4.917, 2.876, 14.138], [0.97, 0.604, 15.407], [1.782, 6.704, 16.415], [1.946, 8.34, 15.046], [7.061, 0.108, 13.242], [5.298, 0.533, 12.111], [4.97, 7.952, 13.02], [7.591, 5.655, 17.061], [8.062, 0.219, 15.001], [1.612, 6.656, 13.731], [1.253, 4.995, 15.162], [4.049, 6.091, 12.739], [9.24, 6.815, 11.393]]}, "run_times": ["melt and quench of 2 cells with the learned potential PET-MAD, 64 runs (164 atoms): 3,296 to 5,388 s each on 4 vCPUs (AMD EPYC).", "r²SCAN relaxation, 126 runs (164 atoms): 92 to 1,962 s each on 16 vCPUs (AMD EPYC, Intel Xeon).", "HSE06 single point, 4 runs (164 atoms): 405 to 858 s each on 16 vCPUs (AMD EPYC, Intel Xeon)."]}